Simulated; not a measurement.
{"formula": "AgCd3Hf3F20", "space_group": "P6_3/m", "property": "magnetic ground state among collinear orders", "method": {"name": "r²SCAN", "program": "dft", "known_error": "On insulators without a U in our tests, it told rightly whether a magnet has a net moment or is an antiferromagnet in 124 of 135, missed measured ordered moments by 0.4 μB on average, and gave an order to 9 of 22 that really have none. Its competing phases and elements may have used any of our builds. Put on one zero, their energies agreed within 0.13 meV per atom in nine of ten, but about one magnetic run in fifty ended in another state."}, "notes": ["The moments are spins alone, and a site's is that within a sphere whose radius is about 0.4 of its atom's shortest bond."], "caution": "Some of these results are doubtful; see the notes after them.", "values": {"magnetic_order": "antiferromagnetic", "kind_of_order_is_decided_in_this_method": true, "net_moment_μB_per_formula_unit": 0.0, "site_moments_μB": {"Ag": [0.41, -0.41]}, "list_of_orders": [{"order": "spins opposed in all of the Ag–Ag pairs at 4.18 Å and 2/3 at 10.54 Å", "energy_meV_per_magnetic_atom": -70}, {"order": "the ground state's order (spins opposed in all of the Ag–Ag pairs at 4.18 Å and none at 10.54 Å)", "energy_meV_per_magnetic_atom": -70}, {"order": "spins opposed in none of the Ag–Ag pairs at 4.18 Å and 2/3 at 10.54 Å (0.2 μB on Ag)", "energy_meV_per_magnetic_atom": -23}, {"order": "parallel spins (0.2 μB on Ag)", "energy_meV_per_magnetic_atom": -23}, {"order": "no moments", "energy_meV_per_magnetic_atom": 0}]}, "structure": {"cell": {"a": 10.542, "c": 8.369}, "sites": [["Ag", "2a", 0, 0, 0.25], ["Cd", "6h", 0.1636, 0.4335, 0.25], ["Hf", "6h", 0.4154, 0.2778, 0.25], ["F", "2b", 0, 0, 0], ["F", "2c", "1/3", "2/3", 0.25], ["F", "6h", 0.0346, 0.7997, 0.25], ["F", "6h", 0.0592, 0.5859, 0.25], ["F", "6h", 0.2806, 0.0559, 0.25], ["F", "6h", 0.5504, 0.1843, 0.25], ["F", "12i", 0.1445, 0.4248, 0.5126]], "relaxed_in": "r²SCAN", "starting_structure": "a measured one from the Crystallography Open Database"}, "ground_state": {"method": "r²SCAN", "program": "dft", "energy_above_hull_meV_per_atom": 4}, "notes_on_the_results": {"notes": ["By their coarse meshes of k-points, the list's energies can be several meV off.", "Spins are opposed in all of the Ag–Ag pairs at 4.18 Å. The spins form alternating (001) layers, 4.2 Å apart. The pairs that F bridges at over 140° are Ag–F–Ag at 4.18 Å (180°), all opposed.", "This is the lowest state found from 11 collinear starts. The list's distances and energies, per Ag, are from rougher runs with fewer k-points, on the structure relaxed from parallel spins. With the full k-points, and relaxed only where that promised a gain, this state lies 46 meV per Ag below parallel spins. Relaxing this order promised next to no gain, so its structure is the one to which the parallel start relaxed. In the list, the state at 0 is a metal.", "Its bands and formation energy have no values with spin–orbit coupling, since the further runs for that didn't find the crystal's gap again, even without the coupling.", "The sizes of their spin moments in μB with the coupling, and in brackets without it, are: Ag 0.37 (0.39).", "Without a U, the gap in r²SCAN of a compound with moments on an open d shell can be several times too narrow."]}}